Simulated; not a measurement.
{"formula": "Mg2P2Se6", "space_group": "R-3", "property": "Seebeck coefficient against doping and temperature", "of": {"carriers": "holes"}, "method": {"name": "Boltzmann equation at a constant relaxation time, on r²SCAN's bands with spin–orbit coupling and without rVV10", "program": "The DFT code and BoltzTraP2 26.3.1"}, "notes": ["BoltzTraP2 interpolated the bands from 257 k-points that symmetry leaves distinct, and misses further points near the edges by about 1 meV.", "Each mass is that of one parabolic band with as many holes and the same conductivity or Seebeck coefficient.", "While one sign of carrier conducts, the coefficient depends on how the relaxation time changes with energy, and not on its length. The second set of values has scattering in proportion to the density of states, which in doped crystals missed measurements by more, nearly always falling short, and sometimes had the wrong sign.", "The highest power factor is sought among the dopings of 10¹⁷ to 10²¹ per cm³ that give the coefficient the carriers' own sign, and leave the Fermi level within 0.5 eV of the gap.", "Doping only moves the Fermi level in the static crystal's bands, which is crude at 10²¹ per cm³. Phonon drag and polarons are left out, and whether the crystal can be so doped or so heated isn't calculated.", "The remaining notes are on the crystal's structure and ground state.", "The gap in r²SCAN+rVV10 is typically 20 to 30% too narrow, by our tests."], "caution": "Some of these results are doubtful; see the notes after them.", "values": {"net_doping_per_cm3": [1e+18, 1e+19, 1e+20, 1e+21], "seebeck_coefficient_microvolt_per_K": {"300 K": [625, 427, 229, 54], "600 K": [686, 488, 290, 101], "900 K": [726, 528, 330, 138]}, "seebeck_coefficient_with_scattering_by_density_of_states_microvolt_per_K": {"300 K": [609, 410, 212, 23], "600 K": [658, 460, 261, 60], "900 K": [691, 492, 294, 94]}, "seebeck_coefficient_by_axis_microvolt_per_K": {"a": {"300 K": [625, 426, 229, 53], "600 K": [685, 487, 288, 98], "900 K": [724, 525, 327, 134]}, "c": {"300 K": [703, 506, 312, 166], "600 K": [855, 657, 458, 258], "900 K": [891, 693, 493, 286]}}, "conductivity_over_relaxation_time_1e18_per_ohm_m_s": {"300 K": [0.028, 0.28, 2.7, 21], "600 K": [0.022, 0.22, 2.2, 17], "900 K": [0.017, 0.17, 1.6, 13]}, "conductivity_over_relaxation_time_by_axis_1e18_per_ohm_m_s": {"a": {"300 K": [0.041, 0.41, 4.0, 31], "600 K": [0.033, 0.33, 3.2, 25], "900 K": [0.025, 0.25, 2.4, 20]}, "c": {"300 K": [0.00023, 0.0023, 0.024, 0.49], "600 K": [0.00051, 0.0052, 0.054, 0.83], "900 K": [0.00087, 0.0087, 0.089, 1.1]}}, "fermi_level_below_the_valence_band_top_eV": {"300 K": [-0.14, -0.08, -0.01, 0.11], "600 K": [-0.32, -0.2, -0.08, 0.09], "900 K": [-0.52, -0.34, -0.16, 0.05]}, "conductivity_mass_in_electron_masses": {"300 K": [1.0, 1.0, 1.0, 1.3], "600 K": [1.3, 1.3, 1.3, 1.7], "900 K": [1.7, 1.7, 1.7, 2.1]}, "seebeck_mass_in_electron_masses": {"300 K": [2.8, 2.8, 2.6, 1.8], "600 K": [2.2, 2.2, 2.2, 1.8], "900 K": [2.0, 2.0, 2.0, 1.8]}, "highest_power_factor_over_relaxation_time_1e10_W_per_m_K2_s": {"300 K": 15, "600 K": 24, "900 K": 28}, "doping_at_that_power_factor_per_cm3": {"300 K": 2e+20, "600 K": 4e+20, "900 K": 5e+20}, "seebeck_coefficient_at_that_power_factor_microvolt_per_K": {"300 K": 174, "600 K": 183, "900 K": 188}, "gap_of_these_bands_eV": 2.45}, "structure": {"cell": {"a": 6.394, "c": 20.234}, "sites": [["Mg", "6c", 0, 0, 0.1678], ["P", "6c", 0, 0, 0.4451], ["Se", "18f", 0.0016, 0.3384, 0.2514]], "relaxed_in": "r²SCAN+rVV10", "starting_structure": "a measured one from the Crystallography Open Database"}, "ground_state": {"method": "r²SCAN+rVV10", "program": "dft", "energy_above_hull_meV_per_atom": 0, "magnetic_order": "none"}, "notes_on_the_results": {"notes": ["The bands have a gap of 2.45 eV, against a gap of 2.46 eV without spin–orbit coupling.", "Within 0.3 eV of their top, the valence bands have maxima at a point near k = (0.33, 0.33, 0.33) (2 valleys) and at a point near k = (0, 0, 0.54) (2 valleys, 0.23 eV lower). Here k is in the reciprocal axes of the conventional cell. Valleys with a barrier of under 15 meV between them count as one.", "The values without an axis are for grains of all orientations side by side. It can conduct under 5% as well along c as it does at best, so the coefficient there is of little use."], "on_the_method": {"known_error": "In our only tests with gaps over 1 eV in r²SCAN, on three oxides and TiCoSb, whose gaps reach 2.2 eV, it fell short of all 14 measured coefficients, typically by a third."}}, "run_times": {"this_property": ["r²SCAN single point, 2 runs (10 atoms): 6 s (50 k-points) and 24 s (196 k-points) on 4 vCPUs (Intel Xeon).", "r²SCAN single point with band energies, 3 runs (10 atoms, 50 k-points): from 7 s (bands at 45 k-points) to 22 s (bands at 65 k-points) on 4 vCPUs (Intel Xeon), summing to 38 s.", "r²SCAN+SOC single point with band energies, 3 runs (10 atoms, 50 k-points): from 11 s (bands at 35 k-points) to 32 s (bands at 116 k-points) on 16 vCPUs (AMD EPYC), summing to 70 s.", "BoltzTraP2, band interpolation and Boltzmann transport (10 atoms, 11 bands, 257 irreducible k-points): 5 s on 4 vCPUs (Intel Xeon).", "BoltzTraP2, band interpolation and search for valleys (10 atoms, 11 bands, 257 irreducible k-points): 2 s on 4 vCPUs (Intel Xeon).", "Together these used 24 vCPU-minutes."]}}